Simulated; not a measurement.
{"formula": "SrNi5P3", "space_group": "Cmcm", "property": "orbital make-up of the electronic states", "method": {"name": "r²SCAN, with Löwdin's projections of the states", "program": "our DFT code", "known_error": "In our tests on 61 crystals, our DFT code and VASP agreed within 0.05 eV on a centre and 1 point on a share nine times in ten, but another choice of orbitals often changes a share by 10 to 60% of itself, and typically moves a centre by 0.1 eV, or by 0.3 for an early metal's d and 0.7 for a metal's p."}, "notes": ["Our DFT code projects the states on free atoms' orbitals, made orthogonal by Löwdin's method, and our own script averages over energy, so counts and shares are approximate.", "A shell's centre is the mean energy of the middle 80% of its filled states, over all its element's atoms, and its marks are the means around their 10% and 90% points. Its count includes its share of the bonds, so a formally empty shell has one too.", "Energies are from the Fermi level, and states are counted down to −12 eV, or −17 for P 3p. A shell may have gaps between its marks, so its centre is a mean and needn't be a level. Weight in a distant band can pull a mark far out, and the centre too.", "Densities of states are of both spins, and are converged to about 5%, except beside narrow peaks and in dips. Those at the Fermi level are averaged over about 0.1 eV, so beside a steep edge they take in its tail.", "The rest of the states lies in shells that aren't named, such as most elements' outer s, or in no orbital, as between the atoms. Most metals' empty p shells aren't projected on, so their neighbours' counts and shares take in part of that weight.", "The empty d shell of Sr is projected on for the shares, and not for the counts.", "The d shell of Sr is wide enough to take in part of the neighbours' states, so its weight at the Fermi level can be too high."], "structure": {"cell": {"a": 3.587, "b": 11.677, "c": 11.522}, "sites": [["Sr", "4c", 0, 0.1627, 0.25], ["Ni", "4a", 0, 0, 0], ["Ni", "8f", 0, 0.1975, 0.5676], ["Ni", "8f", 0, 0.4506, 0.1449], ["P", "4c", 0, 0.8855, 0.25], ["P", "8f", 0, 0.381, 0.5365]], "relaxed_in": "r²SCAN", "starting_structure": "a calculated one from the Materials Project"}, "values": {"filled_shells": {"Ni 3d": {"electrons_per_atom": 8.9, "centre_eV": -2.45, "lower_mark_eV": -4.7, "upper_mark_eV": -1.0}, "P 3p": {"electrons_per_atom": 4.0, "centre_eV": -5.01, "lower_mark_eV": -7.2, "upper_mark_eV": -1.6}}, "states_at_the_fermi_level_per_eV_per_atom": 0.49, "mean_states_per_eV_per_atom_in_ranges_from_the_fermi_level": {"−1.5 to 0 eV": 0.77, "−0.3 to 0 eV": 0.51, "0 to 0.3 eV": 0.52, "0 to 1.5 eV": 0.41}, "shares_at_the_fermi_level_percent": {"Ni 3d": 64, "P 3p": 23, "Sr 4d": 6, "the rest": 7}, "states_at_the_fermi_level_per_eV_per_atom_of_its_element": {"Sr 4d": 0.26, "Ni 3d": 0.56, "P 3p": 0.34}}, "ground_state": {"method": "r²SCAN", "program": "our DFT code", "energy_above_hull_meV_per_atom": 0, "magnetic_order": "none"}, "notes_on_the_results": {"notes": ["Within 1.5 eV of the Fermi level the density of states, per eV and atom and averaged over about 0.1 eV, is highest (1.61) at the lower end of that range. Within 1.5 eV of the Fermi level it is lowest (0.30) at +1.05 eV."]}, "run_times": {"this_property": ["Our DFT code, r²SCAN single point with density of states, 2 runs (18 atoms, 300 k-points, 2,166-point k-mesh for the density of states): 84 to 96 s each on 16 vCPUs (AMD EPYC).", "Of these, the runs added for the analysis of the shells (methods run: r²SCAN) used 22 vCPU-minutes.", "Of these, the runs added for the analysis of the Fermi level (methods run: r²SCAN) used 26 vCPU-minutes.", "A calculation may also rest on runs that weren't added for it."]}}